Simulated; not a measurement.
{"formula": "K2TiSi3O9", "space_group": "R3", "property": "effective masses", "method": {"name": "r²SCAN without spin–orbit coupling or phonons, as the bare bands' conductivity masses, averaged over each edge's carriers at 300 K", "program": "The DFT code and BoltzTraP2 26.3.1"}, "notes": ["A carrier's mass is the harmonic mean over directions.", "The distance to the next band is the least at one k-point, among the states within 0.1 eV of the edge.", "A density-of-states mass gives the effective density of states at 300 K, and can lie under the conductivity mass where a band isn't parabolic.", "Values are capped at 50 mₑ. A heavier mass is only rough, and the interpolation's noise can make it far too light.", "Coordinates of k are in the reciprocal axes of the conventional cell.", "The remaining notes are on the crystal's structure and ground state.", "In a wide-gap oxide of Ti, V, Nb, Ta, Mo or W, the gap in r²SCAN is typically 0 to 15% below the measured edge of absorption, by our tests."], "caution": "Some of these results are doubtful; see the notes after them.", "structure": {"cell": {"a": 10.049, "c": 14.774}, "sites": [["K", "3a", 0, 0, 0], ["K", "9b", 0.0054, 0.7733, 0.5002], ["Ti", "3a", 0, 0, 0.2759], ["Ti", "3a", 0, 0, 0.758], ["Si", "9b", 0.0696, 0.3445, 0.3305], ["Si", "9b", 0.1189, 0.35, 0.8298], ["O", "9b", 0.0325, 0.3564, 0.2235], ["O", "9b", 0.045, 0.1763, 0.3516], ["O", "9b", 0.0783, 0.8943, 0.8352], ["O", "9b", 0.0885, 0.3867, 0.7255], ["O", "9b", 0.179, 0.1272, 0.1967], ["O", "9b", 0.1848, 0.092, 0.6827]], "relaxed_in": "r²SCAN", "starting_structure": "a measured one from the Crystallography Open Database"}, "values": {"electron_mass_mₑ": "over 50", "electron_masses_by_direction_mₑ": {"in the ab plane": 47, "along c": "over 50"}, "electron_density_of_states_mass_mₑ": 24, "effective_density_of_conduction_states_at_300_K_per_cm3": 3e+21, "conduction_bottom_at": "near k = (0, 0, 0.29)", "distance_to_the_next_conduction_band_eV": 0.0, "hole_mass_mₑ": 8.7, "hole_masses_by_direction_mₑ": {"in the ab plane": 7.8, "along c": 11}, "hole_density_of_states_mass_mₑ": 11, "effective_density_of_valence_states_at_300_K_per_cm3": 9e+20, "valence_top_at": "zone-boundary point k = (0.5, 0, 0.5)", "distance_to_the_next_valence_band_eV": 0.03}, "ground_state": {"method": "r²SCAN", "program": "dft", "energy_above_hull_meV_per_atom": 5, "magnetic_order": "none"}, "notes_on_the_results": {"notes": ["Electrons, whose edge lies at a point near k = (0, 0, 0.29): 47.2 mₑ in the ab plane and 62 along c, with a harmonic mean of 51. Their density-of-states mass, with all bands and valleys, is 24.3 mₑ. At the edge's own wavevector, the next band lies 0.03 eV higher. Among the states within 0.1 eV of the edge, that vertical distance falls to zero.", "The remaining notes are on the crystal's structure and ground state.", "The crystal lies 5 meV per atom above another structure of this formula, a measured one (COD 9007381) in space group P6_3/m."], "on_the_method": {"known_error": "We have no test on bands as narrow as its electrons' and holes', whose masses depend strongly on the functional, and whose real carriers often hop as small polarons."}}, "run_times": {"this_property": ["r²SCAN single point with band energies, 4 runs (30 atoms, 3×3×3 k-mesh): from 12 s (bands at 22 k-points) to 64 s (bands at 320 k-points) on 16 vCPUs (AMD EPYC), summing to 2.9 min.", "r²SCAN single point with band energies (30 atoms, 3×3×3 k-mesh, bands at 1 k-point): 17 s on 4 vCPUs (AMD EPYC).", "BoltzTraP2, band interpolation and Boltzmann transport (30 atoms, 12 bands, 156 irreducible k-points): 4 s on 4 vCPUs (Intel Xeon).", "Together these used 48 vCPU-minutes."]}}